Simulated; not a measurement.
{"material": "amorphous Ba₂La₂O₅ on 4H-SiC", "family": "amorphous insulators on GaN and silicon carbide", "design": {"channel": "4H-SiC", "host": "Ba", "guest": "La", "share": 0.5, "nitrogen": 0}, "what": "one cell of amorphous Ba₂La₂O₅", "formula": "Ba20La20O50", "method": "Quenched from the melt with the learned potential PET-MAD, which also gave the vibrations, and relaxed with its cell in r²SCAN (our DFT code). The gap with vibrations is from one snapshot, so its difference from the gap at rest is noisy. A gap is at Γ. It passes over one filled level for every 20 anions, and up to as many empty ones that are spread over fewer than ten atoms. The optical permittivity is from r²SCAN in VASP.", "check_against_measurements": {"summary": "Barriers for holes were compared with 18 photoemission values from three groups, mostly of simple oxides on GaN. A change of insulator within one group's values was 0.63 eV off, against 1.03 eV for predicting no change, but among the metal oxides alone it was hardly better than predicting no change. Barriers for electrons failed the same check (1.6 eV off, no better than no change), and oxynitrides, the interface's own dipole and the other properties are unchecked.", "properties": {"barrier for holes": {"bar": "missed, with an error in a change of 0.63 eV, where 0.5 was allowed and predicting no change gives 1.03", "least_change_taken_as_resolved": "0.65 eV"}}, "failed": {"barrier for electrons": "an error in a change of 1.63 eV, against a bar of 0.50 and 1.60 for predicting no change"}}, "known_limit": "Against 12 measured cases on GaN and SiC, ten of this method's conduction edges were within about 0.8 eV, as often high as low. MgO's was about 3 eV too low, and that of an oxide of Al and Ti 1.5 eV too high. So a change in the barrier for electrons between insulators was no better than predicting none.", "caveats": ["By our own rule, a cell is partly crystallised if its cations' strongest Bragg peak is over half a perfect crystal's. Glassy ones have 0.15 to 0.4 of it, and some lie between.", "The hybrid's gaps of these glasses can miss those of real films by about 2 eV either way. Silica's is 9.9 eV against a measured 8.9 (Afanas'ev and Stesmans, 2000), and MgO's barriers on GaN are 2.3 eV for holes and 0.1 for electrons, against a measured 1.2 and 2.8 (Supardan and colleagues, 2019)."], "quench_ps": 14.1, "partly_crystallised": false, "density_g_cm3": 5.366, "optical_permittivity_zz": 3.774, "gap_ev": {"r2scan": 2.528, "hse06": 3.372, "dielectric_dependent_pbe0": 4.218, "dielectric_dependent_pbe0_with_vibrations": 3.977}, "cations": {"Ba": {"anions_around": 5.1, "median_bond_angstrom": 2.693}, "La": {"anions_around": 5.9, "median_bond_angstrom": 2.432}}, "largest_force_left_ev_angstrom": 0.032, "structure_from_learned_potential": {"lattice_angstrom": [[12.701, 0.0, 0.0], [0.0, 12.701, 0.0], [0.0, 0.0, 12.701]], "sites_fractional": [["Ba", 0.9325, 0.0697, 0.5183], ["La", 0.4987, 0.3795, 0.0999], ["La", 0.8947, 0.7581, 0.7513], ["Ba", 0.036, 0.1866, 0.8682], ["La", 0.6323, 0.0603, 0.4326], ["Ba", 0.6921, 0.3217, 0.8987], ["La", 0.0109, 0.7768, 0.4856], ["La", 0.4534, 0.6355, 0.9752], ["O", 0.7591, 0.1884, 0.4586], ["Ba", 0.3268, 0.0615, 0.6727], ["O", 0.6523, 0.9963, 0.2612], ["O", 0.8355, 0.4232, 0.9968], ["Ba", 0.2229, 0.9489, 0.4311], ["La", 0.9575, 0.5907, 0.2803], ["O", 0.4214, 0.3233, 0.2535], ["O", 0.7332, 0.8548, 0.7942], ["O", 0.2776, 0.5332, 0.6488], ["Ba", 0.2283, 0.6691, 0.783], ["O", 0.0637, 0.3483, 0.9866], ["La", 0.5128, 0.1108, 0.9407], ["Ba", 0.363, 0.3808, 0.7968], ["O", 0.069, 0.7674, 0.6772], ["Ba", 0.5317, 0.8626, 0.7355], ["O", 0.4661, 0.286, 0.9359], ["O", 0.887, 0.8785, 0.5915], ["La", 0.4637, 0.808, 0.4591], ["La", 0.7416, 0.3223, 0.307], ["O", 0.0199, 0.9447, 0.3855], ["Ba", 0.4389, 0.1307, 0.2414], ["La", 0.4537, 0.5813, 0.6244], ["O", 0.5143, 0.4152, 0.6667], ["Ba", 0.6701, 0.5807, 0.7691], ["O", 0.4893, 0.1655, 0.4528], ["Ba", 0.6639, 0.2836, 0.6244], ["O", 0.8143, 0.6505, 0.8998], ["O", 0.9419, 0.8638, 0.8975], ["La", 0.0604, 0.9491, 0.7318], ["La", 0.7306, 0.7796, 0.5255], ["O", 0.1681, 0.0344, 0.8492], ["La", 0.7607, 0.8087, 0.2473], ["O", 0.3936, 0.0402, 0.0686], ["O", 0.6623, 0.9876, 0.9778], ["O", 0.3193, 0.5268, 0.9126], ["O", 0.5823, 0.7071, 0.5965], ["O", 0.6537, 0.4374, 0.1867], ["O", 0.1802, 0.7575, 0.4134], ["O", 0.8443, 0.9212, 0.1257], ["O", 0.4592, 0.6758, 0.789], ["O", 0.6462, 0.7316, 0.0969], ["O", 0.4149, 0.5552, 0.1378], ["La", 0.7388, 0.5597, 0.0689], ["Ba", 0.5095, 0.8801, 0.152], ["O", 0.3651, 0.7917, 0.0288], ["La", 0.9283, 0.314, 0.1], ["O", 0.413, 0.6158, 0.4439], ["O", 0.6613, 0.4165, 0.433], ["O", 0.8136, 0.6465, 0.6324], ["La", 0.2784, 0.9439, 0.9744], ["La", 0.7807, 0.0422, 0.8249], ["O", 0.6208, 0.7612, 0.3561], ["O", 0.5995, 0.5078, 0.9609], ["Ba", 0.2603, 0.744, 0.2143], ["O", 0.6142, 0.923, 0.5401], ["O", 0.8579, 0.7314, 0.379], ["O", 0.4077, 0.9973, 0.8401], ["O", 0.139, 0.8748, 0.0994], ["O", 0.5949, 0.2002, 0.1118], ["O", 0.8514, 0.1718, 0.9655], ["O", 0.3684, 0.8963, 0.5857], ["O", 0.8853, 0.4243, 0.2533], ["Ba", 0.4604, 0.3547, 0.4416], ["Ba", 0.0092, 0.0018, 0.2024], ["O", 0.9294, 0.0847, 0.7303], ["O", 0.0992, 0.6265, 0.1736], ["O", 0.8696, 0.1832, 0.2133], ["Ba", 0.8474, 0.4858, 0.5373], ["Ba", 0.2113, 0.5685, 0.4652], ["Ba", 0.5489, 0.5804, 0.2975], ["La", 0.7616, 0.8245, 0.976], ["Ba", 0.9505, 0.4881, 0.8548], ["O", 0.3909, 0.8921, 0.3145], ["O", 0.011, 0.5773, 0.4546], ["O", 0.8675, 0.6859, 0.1425], ["O", 0.0824, 0.6266, 0.9225], ["Ba", 0.1959, 0.4908, 0.0551], ["O", 0.1383, 0.03, 0.5969], ["O", 0.787, 0.4097, 0.7263], ["La", 0.7419, 0.086, 0.1204], ["La", 0.0186, 0.748, 0.0352], ["O", 0.6465, 0.1496, 0.7876]]}, "structure_after_r2scan": {"lattice_angstrom": [[12.326, -0.071, -0.351], [-0.071, 12.802, 0.277], [-0.351, 0.277, 12.421]], "sites_fractional": [["Ba", 0.94, 0.1008, 0.4179], ["La", 0.5095, 0.3787, 0.0868], ["La", 0.9347, 0.7774, 0.8121], ["Ba", 0.0291, 0.1976, 0.8474], ["La", 0.6114, 0.0472, 0.4194], ["Ba", 0.6948, 0.324, 0.8929], ["La", 0.0006, 0.7118, 0.5468], ["La", 0.4655, 0.6351, 0.9896], ["O", 0.7422, 0.1746, 0.4372], ["Ba", 0.3597, 0.0487, 0.603], ["O", 0.5781, 0.0699, 0.2311], ["O", 0.8486, 0.4325, 0.9878], ["Ba", 0.1777, 0.9022, 0.4086], ["La", 0.9721, 0.5788, 0.3111], ["O", 0.3802, 0.3197, 0.214], ["O", 0.7464, 0.8549, 0.7806], ["O", 0.281, 0.5382, 0.6618], ["Ba", 0.251, 0.7012, 0.7683], ["O", 0.0766, 0.3383, 0.9898], ["La", 0.4994, 0.1008, 0.9177], ["Ba", 0.3542, 0.3798, 0.8032], ["O", 0.0818, 0.8076, 0.6908], ["Ba", 0.5123, 0.8533, 0.7704], ["O", 0.4825, 0.2759, 0.9337], ["O", 0.9101, 0.8876, 0.5239], ["La", 0.465, 0.8026, 0.4779], ["La", 0.7354, 0.3254, 0.2984], ["O", 0.0047, 0.9534, 0.3054], ["Ba", 0.3764, 0.1192, 0.2352], ["La", 0.4684, 0.5621, 0.6209], ["O", 0.4818, 0.3828, 0.6367], ["Ba", 0.6946, 0.6016, 0.7954], ["O", 0.4611, 0.152, 0.4422], ["Ba", 0.6661, 0.2697, 0.6147], ["O", 0.838, 0.6658, 0.9402], ["O", 0.9288, 0.8772, 0.9673], ["La", 0.0507, 0.9865, 0.6679], ["La", 0.7359, 0.8207, 0.5778], ["O", 0.1244, 0.0305, 0.8408], ["La", 0.8479, 0.8403, 0.3166], ["O", 0.3829, 0.0251, 0.0544], ["O", 0.6479, 0.9861, 0.9792], ["O", 0.3632, 0.4789, 0.9692], ["O", 0.6177, 0.6782, 0.5731], ["O", 0.6313, 0.4657, 0.2105], ["O", 0.1232, 0.7053, 0.406], ["O", 0.8017, 0.9337, 0.1569], ["O", 0.4853, 0.6483, 0.7842], ["O", 0.6267, 0.7116, 0.0929], ["O", 0.4081, 0.611, 0.1664], ["La", 0.7578, 0.5509, 0.0904], ["Ba", 0.5189, 0.8899, 0.163], ["O", 0.3707, 0.7917, 0.9303], ["La", 0.93, 0.3099, 0.0974], ["O", 0.4041, 0.619, 0.4423], ["O", 0.6508, 0.4015, 0.4393], ["O", 0.8646, 0.6728, 0.6752], ["La", 0.2614, 0.9337, 0.9477], ["La", 0.7789, 0.0369, 0.8295], ["O", 0.6682, 0.8648, 0.3828], ["O", 0.6134, 0.505, 0.9709], ["Ba", 0.2698, 0.719, 0.2403], ["O", 0.5754, 0.9328, 0.5762], ["O", 0.8525, 0.6823, 0.4176], ["O", 0.3857, 0.0143, 0.8068], ["O", 0.1571, 0.8493, 0.0934], ["O", 0.6823, 0.2781, 0.1137], ["O", 0.8661, 0.1596, 0.9723], ["O", 0.3505, 0.8434, 0.6004], ["O", 0.8766, 0.4352, 0.2344], ["Ba", 0.4539, 0.3489, 0.4166], ["Ba", 0.0046, 0.0002, 0.107], ["O", 0.908, 0.0933, 0.712], ["O", 0.11, 0.5871, 0.1855], ["O", 0.8827, 0.1791, 0.2283], ["Ba", 0.7937, 0.5201, 0.5421], ["Ba", 0.2088, 0.5291, 0.4784], ["Ba", 0.5703, 0.6148, 0.3036], ["La", 0.7559, 0.8237, 0.0177], ["Ba", 0.9655, 0.4925, 0.8449], ["O", 0.383, 0.8883, 0.3267], ["O", 0.0048, 0.5247, 0.4992], ["O", 0.8847, 0.7017, 0.1798], ["O", 0.0742, 0.6601, 0.8907], ["Ba", 0.2286, 0.4435, 0.1055], ["O", 0.1487, 0.0546, 0.5346], ["O", 0.7767, 0.4233, 0.7278], ["La", 0.7312, 0.102, 0.1247], ["La", 0.0332, 0.7149, 0.0593], ["O", 0.6412, 0.1447, 0.7889]]}, "run_times": ["r²SCAN and HSE06 on the channel's crystal in our DFT code (8 atoms): 8 s on 16 vCPUs (Intel Xeon).", "melt, quench and vibrations of the glass with PET-MAD, 6 runs (90 atoms): 2,168 to 2,321 s each on 4 vCPUs (AMD EPYC).", "r²SCAN relaxation of the glass in our DFT code, 6 runs (90 atoms): 273 to 904 s each on 16 vCPUs (AMD EPYC, Intel Xeon).", "levels of the glass in our DFT code, once with HSE06 and twice with dielectric-dependent PBE0, 6 runs (90 atoms): 292 to 607 s each on 16 vCPUs (AMD EPYC, Intel Xeon).", "melt and quench of the insulator on the channel with PET-MAD, 10 runs (261 atoms): 976 to 1,851 s each on 16 vCPUs (AMD EPYC).", "r²SCAN relaxation of the stack in our DFT code, 10 runs (357 atoms): 271 to 457 s each on 16 vCPUs (AMD EPYC, Intel Xeon)."]}